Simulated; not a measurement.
{"subject": "A step of wet etching: the Si–O bond of Si(OSiH₃)₂(NH₂)–OSiH₃, attacked in water by H₃O⁺ (hydrolysis), with 3 further water molecules", "context": "The cluster is a free molecule that stands for one site of silicon oxynitride, with no lattice to hold it. The etchant is met in acid baths. Clusters and etchants are crossed systematically, so this needn't be a workable etch, and one step's rate isn't a film's etch rate.", "cluster_smiles": "N[Si:1](O[SiH3])(O[SiH3])[O:2][SiH3]", "etchant_smiles": "[OH3+:3]", "numbered_atoms": "1 is the centre, 2 leaves it, and 3 or an atom like it attacks. Protons on N, O, S and halogens are free to move, so the names are of the starting forms.", "total_charge": 1, "method": {"search": "A learned potential (OrbMol-v2), with a correction for the solvent that we fitted to DFT, searched at random for the complexes, intermediates and saddles, with protons passing directly or by way of the other molecules. It kept only paths on which the named etchant breaks the named bond, though a water may bind the centre too, and which leave the cluster's other bonds whole. So an attack by another of the molecules, on another bond or on a capping group may be faster. Most of that search ran on a quicker network that we taught to copy the potential, which then refined the lowest. All structures are closed shells, so no path by way of radicals, or of the solid's own electrons and holes, was searched.", "structures_and_vibrations": "B3LYP-D4 in PySCF, in a C-PCM continuum of water with SMD's radii (but at least 2 Å for metals), then converged the lowest candidates, followed each saddle downhill to both its ends by relaxations in short steps, and gave the vibrations, by differences of its forces. Its basis is def2-SVP on H to F, and def2-TZVP on heavier atoms without the main groups' f functions, with diffuse functions on N, chalcogens and halogens. Every structure, vibration and energy here is from DFT or beyond. ", "energies": "Final energies are single points by PySCF, in the def2-TZVPD basis with density fitting, in SMD's continuum of water at 25 °C, with SMD18's radii for Br and I and at least 2 Å for each metal. Elements past Kr have def2's scalar-relativistic core potentials, and there is no other relativity, no spin–orbit coupling and no counterpoise correction. The second continuum is C-PCM, with 1.2 times the van der Waals radii (1.32 Å for H, and at least 2.4 Å for metals) and no surface tensions. The values in a vacuum are on the same structures. There most ions with two or more negative charges don't bind their last electrons, which only the basis holds in. CCSD(T) is a composite estimate of its basis limit in a vacuum, with ωB97M-V's solvation energy added: Hartree–Fock in quadruple zeta, MP2's correlation extrapolated from triple and quadruple zeta (both by PySCF), and Psi4's DLPNO-CCSD(T) less its local MP2 in triple zeta, with its normal cut-offs, but for a tight one on pairs and looser ones on triples. The bases are jun-cc-pV(n+d)Z for H, B to F and Al to Cl, cc-pwCVnZ for the d block, and aug-cc-pwCVnZ less its highest diffuse shell for the heavier p block, with core potentials from Cu on. The d block's outer cores and the heavier p block's d shells are correlated, and other cores are frozen. On 14 small reactions of ours, the local approximation was 0.014 eV (0.6% of their mean size) from canonical CCSD(T) on average, and at most 0.04 eV (3%), and bound every complex a little too weakly.", "charges_and_bond_orders": "Charges, Wiberg's bond orders (both in intrinsic atomic orbitals) and frontier levels are ωB97M-V's in SMD. Atoms are numbered by their lines in that point's own structure, and angles are in degrees.", "free_energies": "A free energy adds to each method's energy the zero-point and thermal terms of a rigid rotor and harmonic oscillator, with Grimme's free-rotor entropy for soft modes, at 1 mol/L. Each state is the lowest arrangement that was found for it, with no symmetry number or entropy of conformers, so values are for one bond. Changes of conformer and of hydrogen bonds, the moves of protons away from an intermediate's centre or within the reactants' and products' complexes, and a metal's uptake of water are all taken to be fast.", "barriers_and_rates": "The barrier is the largest rise in free energy along the path, from the separate reactants, their complex, or any intermediate that is reached before that rise's top. B3LYP-D4, with estimated thermal terms, judges which minima off the path are so reached. But where such a minimum seemed deep enough to raise the barrier, and its way in lay within about 30 kJ/mol of that top, ωB97M-V at 25 °C settles it for all methods. Every method's barrier is along the path that is lowest by ωB97M-V, which needn't be its own lowest. Rates are Eyring's, with no tunnelling or recrossing. The continuum is that of pure water at 25 °C at every temperature, which is a rough stand-in for a hot or concentrated bath, and its own entropy is counted in the energy. Bringing molecules together costs a gas's entropy here, so a barrier from the separate reactants probably grows too fast with temperature, by roughly 15 kJ/mol in 100 K, and these rates give no reliable activation energy."}, "known_errors": "These calculations missed their check against measurements, in every method. On 31 measured rates of molecules in water, ωB97M-V's barriers are 13 kJ/mol (17%) off on average, which is over a hundredfold in rate. It orders 49 of 53 clearly different pairs of molecules' rates rightly, but its differences are about as far off as the measured ones are large. Against 19 etch rates of Si, Ge and their compounds, each taken as one site's barrier, it's 27 kJ/mol (30%) off, and orders only 16 of 21 clear pairs rightly, so it doesn't predict selectivities. Its 22 activation energies are 30 kJ/mol (51%) too low on average. No molecule tested an oxidation, fluoride's attack on Si, or any bond of Si or Ge but Si–O, and nothing tested HfO₂, ZrO₂, a low-k film or any III–V compound but AlN. For Si–O bonds, ωB97M-V's barriers are 13 kJ/mol (19%) too high on average for four methylsiloxanes with H₃O⁺ and OH⁻, but 30 (30%) too low against six etch rates of silica. Water's own path also runs in such a bath, so a barrier above water's doesn't mean that this etchant slows the step. In our own tests, three new searches in place of the one, with an earlier and less thorough way of following them up, moved 102 barriers by 4 kJ/mol (6%) on average, 13 of them by over 10, and by at most 26. Converging and vibrating the structures again in a triple-zeta basis on every atom moved 21 smaller cases' barriers by 1.2 kJ/mol (1.4%) on average, and by at most 4. The forces leave out the grid's response. Adding it, on a finer grid, moved 34 structures' free energies by 0.3 kJ/mol on average (0.4% of a typical barrier), and by at most 3.", "separate_reactants": {"about": "The zero of every level is the cluster alone at 1 mol/L, and the etchant together with its waters at 1 mol/L, each in the continuum.", "cluster": {"centre": "Si2", "centre's_charge": 1.9, "centre's_neighbours": [{"atoms": "Si2–O7", "group": "O(Si), which leaves", "length_ang": 1.636, "bond_order": 0.7, "charge": -1.02, "hydrogen_bonds_accepted": 0}, {"atoms": "Si2–N1", "group": "NH₂", "length_ang": 1.692, "bond_order": 0.84, "charge": -1.06, "hydrogen_bonds_accepted": 0, "angle_from_the_leaving_atom": 115}, {"atoms": "Si2–O3", "group": "O(Si)", "length_ang": 1.628, "bond_order": 0.72, "charge": -1.01, "hydrogen_bonds_accepted": 0, "angle_from_the_leaving_atom": 108}, {"atoms": "Si2–O5", "group": "O(Si)", "length_ang": 1.629, "bond_order": 0.72, "charge": -1.01, "hydrogen_bonds_accepted": 0, "angle_from_the_leaving_atom": 108}], "highest_filled_eV": -10.132, "lowest_empty_eV": 0.751}, "etchant_with_its_waters": {"molecules": "H₃O⁺ + 3 H₂O", "highest_filled_eV": -12.24, "imaginary_modes_counted_as_real_per_cm": ["30i"]}}, "mechanism": "associative: the centre takes a new group, and the bond breaks afterwards", "lowest_path_found": [{"point": "the reactants' complex", "molecules": "Si₄H₁₂NO₃⁺ + 4 H₂O", "free_energy_at_25_C_kJ_per_mol": {"ωB97M-V": 7.0, "PBE0-D3(BJ)": 1.2, "r²SCAN-D4": 5.2, "LC-ωPBE-D3(BJ)": 5.1, "ωB97M-V in C-PCM": 4.1}, "energy_without_thermal_terms_by_ωB97M-V_kJ_per_mol": -62.5, "centre": "Si2", "centre's_charge": 1.95, "centre's_neighbours": [{"atoms": "Si2–O7", "group": "O(Si), which leaves", "length_ang": 1.599, "bond_order": 0.79, "charge": -1.0, "hydrogen_bonds_accepted": 0}, {"atoms": "Si2–N1", "group": "NH₃", "length_ang": 1.795, "bond_order": 0.59, "charge": -0.83, "hydrogen_bonds_accepted": 0, "angle_from_the_leaving_atom": 107}, {"atoms": "Si2–O3", "group": "O(Si)", "length_ang": 1.614, "bond_order": 0.76, "charge": -1.0, "hydrogen_bonds_accepted": 1, "angle_from_the_leaving_atom": 112}, {"atoms": "Si2–O5", "group": "O(Si)", "length_ang": 1.598, "bond_order": 0.79, "charge": -1.0, "hydrogen_bonds_accepted": 0, "angle_from_the_leaving_atom": 113}]}, {"point": "saddle 1", "what": "Between the two ends of its descents, Si2–O10 forms.", "unstable_mode_per_cm": "133i", "that_mode_mostly_changes": ["Si2–O10"], "free_energy_at_25_C_kJ_per_mol": {"ωB97M-V": 16.5, "PBE0-D3(BJ)": 22.0, "r²SCAN-D4": 17.9, "LC-ωPBE-D3(BJ)": 19.0, "ωB97M-V in C-PCM": 7.2}, "energy_without_thermal_terms_by_ωB97M-V_kJ_per_mol": -61.5, "centre": "Si2", "centre's_charge": 1.9, "centre's_neighbours": [{"atoms": "Si2–O7", "group": "O(Si), which leaves", "length_ang": 1.611, "bond_order": 0.75, "charge": -1.01, "hydrogen_bonds_accepted": 0}, {"atoms": "Si2–N1", "group": "NH₃", "length_ang": 1.857, "bond_order": 0.52, "charge": -0.78, "hydrogen_bonds_accepted": 0, "angle_from_the_leaving_atom": 96}, {"atoms": "Si2–O3", "group": "O(Si)", "length_ang": 1.612, "bond_order": 0.76, "charge": -1.0, "hydrogen_bonds_accepted": 0, "angle_from_the_leaving_atom": 119}, {"atoms": "Si2–O5", "group": "O(Si)", "length_ang": 1.605, "bond_order": 0.76, "charge": -1.0, "hydrogen_bonds_accepted": 0, "angle_from_the_leaving_atom": 119}, {"atoms": "Si2–O10", "group": "OH₂", "length_ang": 2.342, "bond_order": 0.19, "charge": -0.74, "hydrogen_bonds_accepted": 0, "angle_from_the_leaving_atom": 81}]}, {"point": "intermediate 1", "what": "an adduct", "molecules": "Si₄H₁₄NO₄⁺ + 3 H₂O", "free_energy_at_25_C_kJ_per_mol": {"ωB97M-V": 4.7, "PBE0-D3(BJ)": 5.9, "r²SCAN-D4": 2.1, "LC-ωPBE-D3(BJ)": 2.8, "ωB97M-V in C-PCM": 0.0}, "energy_without_thermal_terms_by_ωB97M-V_kJ_per_mol": -76.2, "centre": "Si2", "centre's_charge": 1.87, "centre's_neighbours": [{"atoms": "Si2–O7", "group": "O(Si), which leaves", "length_ang": 1.637, "bond_order": 0.71, "charge": -1.01, "hydrogen_bonds_accepted": 0}, {"atoms": "Si2–N1", "group": "NH₃", "length_ang": 1.936, "bond_order": 0.45, "charge": -0.76, "hydrogen_bonds_accepted": 0, "angle_from_the_leaving_atom": 89}, {"atoms": "Si2–O3", "group": "O(Si)", "length_ang": 1.629, "bond_order": 0.73, "charge": -1.01, "hydrogen_bonds_accepted": 0, "angle_from_the_leaving_atom": 120}, {"atoms": "Si2–O5", "group": "O(Si)", "length_ang": 1.649, "bond_order": 0.68, "charge": -1.01, "hydrogen_bonds_accepted": 1, "angle_from_the_leaving_atom": 121}, {"atoms": "Si2–O11", "group": "OH₂", "length_ang": 1.879, "bond_order": 0.43, "charge": -0.71, "hydrogen_bonds_accepted": 0, "angle_from_the_leaving_atom": 90}]}, {"point": "saddle 2", "what": "Between the two ends of its descents, H24 moves from O9 to O11.", "unstable_mode_per_cm": "534i", "that_mode_mostly_changes": ["O9–H24", "O11–H24"], "free_energy_at_25_C_kJ_per_mol": {"ωB97M-V": 15.6, "PBE0-D3(BJ)": 11.9, "r²SCAN-D4": 7.1, "LC-ωPBE-D3(BJ)": 11.3, "ωB97M-V in C-PCM": 13.9}, "energy_without_thermal_terms_by_ωB97M-V_kJ_per_mol": -61.4, "centre": "Si2", "centre's_charge": 1.87, "centre's_neighbours": [{"atoms": "Si2–O7", "group": "O(Si), which leaves", "length_ang": 1.645, "bond_order": 0.71, "charge": -1.01, "hydrogen_bonds_accepted": 0}, {"atoms": "Si2–N1", "group": "NH₃", "length_ang": 1.956, "bond_order": 0.44, "charge": -0.76, "hydrogen_bonds_accepted": 0, "angle_from_the_leaving_atom": 88}, {"atoms": "Si2–O3", "group": "O(Si)", "length_ang": 1.638, "bond_order": 0.72, "charge": -1.01, "hydrogen_bonds_accepted": 0, "angle_from_the_leaving_atom": 120}, {"atoms": "Si2–O5", "group": "O(Si)", "length_ang": 1.656, "bond_order": 0.67, "charge": -1.01, "hydrogen_bonds_accepted": 1, "angle_from_the_leaving_atom": 121}, {"atoms": "Si2–O9", "group": "OH", "length_ang": 1.825, "bond_order": 0.48, "charge": -0.76, "hydrogen_bonds_accepted": 1, "angle_from_the_leaving_atom": 92}], "other_changing_bonds": [{"atoms": "O9–H24", "length_ang": 1.208, "bond_order": 0.42}, {"atoms": "O11–H24", "length_ang": 1.208, "bond_order": 0.42}]}, {"point": "intermediate 2", "what": "an adduct", "molecules": "Si₄H₁₃NO₄ + H₃O⁺ + 2 H₂O", "free_energy_at_25_C_kJ_per_mol": {"ωB97M-V": 13.2, "PBE0-D3(BJ)": 8.2, "r²SCAN-D4": 2.9, "LC-ωPBE-D3(BJ)": 8.7, "ωB97M-V in C-PCM": 18.2}, "energy_without_thermal_terms_by_ωB97M-V_kJ_per_mol": -75.3, "centre": "Si2", "centre's_charge": 1.86, "centre's_neighbours": [{"atoms": "Si2–O7", "group": "O(Si), which leaves", "length_ang": 1.754, "bond_order": 0.55, "charge": -1.0, "hydrogen_bonds_accepted": 1}, {"atoms": "Si2–N1", "group": "NH₃", "length_ang": 1.986, "bond_order": 0.42, "charge": -0.76, "hydrogen_bonds_accepted": 0, "angle_from_the_leaving_atom": 176}, {"atoms": "Si2–O3", "group": "O(Si)", "length_ang": 1.657, "bond_order": 0.69, "charge": -1.02, "hydrogen_bonds_accepted": 0, "angle_from_the_leaving_atom": 94}, {"atoms": "Si2–O5", "group": "O(Si)", "length_ang": 1.652, "bond_order": 0.68, "charge": -1.01, "hydrogen_bonds_accepted": 0, "angle_from_the_leaving_atom": 94}, {"atoms": "Si2–O10", "group": "OH", "length_ang": 1.68, "bond_order": 0.69, "charge": -0.87, "hydrogen_bonds_accepted": 1, "angle_from_the_leaving_atom": 93}]}, {"point": "saddle 3", "what": "Between the two ends of its descents, H31 moves from O10 to O7.", "unstable_mode_per_cm": "520i", "that_mode_mostly_changes": ["O7–H31", "O10–H31"], "free_energy_at_25_C_kJ_per_mol": {"ωB97M-V": 18.5, "PBE0-D3(BJ)": 14.4, "r²SCAN-D4": 9.2, "LC-ωPBE-D3(BJ)": 13.8, "ωB97M-V in C-PCM": 15.1}, "energy_without_thermal_terms_by_ωB97M-V_kJ_per_mol": -58.9, "note": "By ωB97M-V, with the thermal terms, it lies under a neighbouring minimum, and so is no barrier from that side.", "centre": "Si2", "centre's_charge": 1.86, "centre's_neighbours": [{"atoms": "Si2–O7", "group": "OH(Si), which leaves", "length_ang": 1.84, "bond_order": 0.45, "charge": -0.9, "hydrogen_bonds_accepted": 0}, {"atoms": "Si2–N1", "group": "NH₃", "length_ang": 1.959, "bond_order": 0.44, "charge": -0.76, "hydrogen_bonds_accepted": 0, "angle_from_the_leaving_atom": 179}, {"atoms": "Si2–O3", "group": "O(Si)", "length_ang": 1.648, "bond_order": 0.67, "charge": -1.01, "hydrogen_bonds_accepted": 0, "angle_from_the_leaving_atom": 90}, {"atoms": "Si2–O5", "group": "O(Si)", "length_ang": 1.645, "bond_order": 0.69, "charge": -1.02, "hydrogen_bonds_accepted": 0, "angle_from_the_leaving_atom": 92}, {"atoms": "Si2–O11", "group": "OH", "length_ang": 1.645, "bond_order": 0.77, "charge": -0.92, "hydrogen_bonds_accepted": 0, "angle_from_the_leaving_atom": 93}], "other_changing_bonds": [{"atoms": "O7–H31", "length_ang": 1.2, "bond_order": 0.41}, {"atoms": "O10–H31", "length_ang": 1.213, "bond_order": 0.41}]}, {"point": "intermediate 3", "what": "an adduct", "molecules": "Si₄H₁₄NO₄⁺ + 3 H₂O", "free_energy_at_25_C_kJ_per_mol": {"ωB97M-V": 20.1, "PBE0-D3(BJ)": 17.0, "r²SCAN-D4": 13.6, "LC-ωPBE-D3(BJ)": 15.2, "ωB97M-V in C-PCM": 17.0}, "energy_without_thermal_terms_by_ωB97M-V_kJ_per_mol": -60.9, "centre": "Si2", "centre's_charge": 1.87, "centre's_neighbours": [{"atoms": "Si2–O7", "group": "OH(Si), which leaves", "length_ang": 1.871, "bond_order": 0.43, "charge": -0.86, "hydrogen_bonds_accepted": 0}, {"atoms": "Si2–N1", "group": "NH₃", "length_ang": 1.937, "bond_order": 0.46, "charge": -0.76, "hydrogen_bonds_accepted": 0, "angle_from_the_leaving_atom": 178}, {"atoms": "Si2–O3", "group": "O(Si)", "length_ang": 1.635, "bond_order": 0.71, "charge": -1.01, "hydrogen_bonds_accepted": 0, "angle_from_the_leaving_atom": 92}, {"atoms": "Si2–O5", "group": "O(Si)", "length_ang": 1.636, "bond_order": 0.7, "charge": -1.01, "hydrogen_bonds_accepted": 0, "angle_from_the_leaving_atom": 88}, {"atoms": "Si2–O10", "group": "OH", "length_ang": 1.66, "bond_order": 0.72, "charge": -0.87, "hydrogen_bonds_accepted": 1, "angle_from_the_leaving_atom": 91}]}, {"point": "saddle 4", "what": "Between the two ends of its descents, Si2–O7 breaks.", "unstable_mode_per_cm": "117i", "that_mode_mostly_changes": ["Si2–O7"], "free_energy_at_25_C_kJ_per_mol": {"ωB97M-V": 27.3, "PBE0-D3(BJ)": 31.0, "r²SCAN-D4": 26.3, "LC-ωPBE-D3(BJ)": 29.5, "ωB97M-V in C-PCM": 22.4}, "energy_without_thermal_terms_by_ωB97M-V_kJ_per_mol": -57.9, "centre": "Si2", "centre's_charge": 1.9, "centre's_neighbours": [{"atoms": "Si2–O7", "group": "OH(Si), which leaves", "length_ang": 2.348, "bond_order": 0.18, "charge": -0.86, "hydrogen_bonds_accepted": 0}, {"atoms": "Si2–N1", "group": "NH₃", "length_ang": 1.871, "bond_order": 0.51, "charge": -0.77, "hydrogen_bonds_accepted": 0, "angle_from_the_leaving_atom": 178}, {"atoms": "Si2–O3", "group": "O(Si)", "length_ang": 1.615, "bond_order": 0.75, "charge": -1.01, "hydrogen_bonds_accepted": 0, "angle_from_the_leaving_atom": 83}, {"atoms": "Si2–O5", "group": "O(Si)", "length_ang": 1.613, "bond_order": 0.74, "charge": -1.0, "hydrogen_bonds_accepted": 0, "angle_from_the_leaving_atom": 82}, {"atoms": "Si2–O11", "group": "OH", "length_ang": 1.614, "bond_order": 0.81, "charge": -0.9, "hydrogen_bonds_accepted": 1, "angle_from_the_leaving_atom": 85}]}, {"point": "the products' complex", "molecules": "Si₃H₁₀NO₃⁺ + SiH₄O + 3 H₂O", "free_energy_at_25_C_kJ_per_mol": {"ωB97M-V": 13.1, "PBE0-D3(BJ)": 6.3, "r²SCAN-D4": 8.5, "LC-ωPBE-D3(BJ)": 12.8, "ωB97M-V in C-PCM": 7.6}, "energy_without_thermal_terms_by_ωB97M-V_kJ_per_mol": -60.2, "centre": "Si2", "centre's_charge": 1.95, "centre's_neighbours": [{"atoms": "Si2–O7", "group": "OH(Si), which leaves", "length_ang": 3.699, "bond_order": 0, "charge": -0.91, "hydrogen_bonds_accepted": 1}, {"atoms": "Si2–N1", "group": "NH₃", "length_ang": 1.813, "bond_order": 0.56, "charge": -0.81, "hydrogen_bonds_accepted": 0}, {"atoms": "Si2–O3", "group": "O(Si)", "length_ang": 1.607, "bond_order": 0.76, "charge": -1.01, "hydrogen_bonds_accepted": 0}, {"atoms": "Si2–O5", "group": "O(Si)", "length_ang": 1.602, "bond_order": 0.77, "charge": -1.01, "hydrogen_bonds_accepted": 0}, {"atoms": "Si2–O11", "group": "OH", "length_ang": 1.6, "bond_order": 0.85, "charge": -0.93, "hydrogen_bonds_accepted": 0}], "imaginary_modes_counted_as_real_per_cm": ["2i"]}], "barrier": {"at_25_C_kJ_per_mol": {"ωB97M-V": 27.3, "PBE0-D3(BJ)": 31.0, "r²SCAN-D4": 26.3, "LC-ωPBE-D3(BJ)": 29.5, "ωB97M-V in C-PCM": 22.5}, "range_over_the_methods_kJ_per_mol": 8.5, "that_range_as_percent_of_ωB97M-V's_barrier": 31, "by_ωB97M-V_it_runs": "from the separate reactants to saddle 4", "its_parts_by_ωB97M-V_kJ_per_mol": {"energy_in_a_vacuum": -95.6, "the_continuum": 37.7, "zero_point_energy": 21.3, "thermal_enthalpy": -6.2, "minus_T_times_entropy": 70.1}, "the_same_rise_by_the_structures'_B3LYP-D4_kJ_per_mol": 33.3}, "rates": [{"celsius": 25, "barrier_by_ωB97M-V_kJ_per_mol": 27.3, "log10_of_the_rate_per_second_with_1_mol_per_L_of_etchant": {"ωB97M-V": 8.0, "PBE0-D3(BJ)": 7.4, "r²SCAN-D4": 8.2, "LC-ωPBE-D3(BJ)": 7.6, "ωB97M-V in C-PCM": 8.9}, "log10_of_the_dilute_rate_constant_from_the_separate_reactants_by_ωB97M-V_L_per_mol_s": 8.0}, {"celsius": 80, "barrier_by_ωB97M-V_kJ_per_mol": 39.3, "log10_of_the_rate_per_second_with_1_mol_per_L_of_etchant": {"ωB97M-V": 7.1, "PBE0-D3(BJ)": 6.5, "r²SCAN-D4": 7.2, "LC-ωPBE-D3(BJ)": 6.7, "ωB97M-V in C-PCM": 7.8}}, {"celsius": 160, "barrier_by_ωB97M-V_kJ_per_mol": 56.5, "log10_of_the_rate_per_second_with_1_mol_per_L_of_etchant": {"ωB97M-V": 6.1, "PBE0-D3(BJ)": 5.7, "r²SCAN-D4": 6.3, "LC-ωPBE-D3(BJ)": 5.9, "ωB97M-V in C-PCM": 6.7}}], "net_reaction": {"about": "That bond's reaction with the neutral reagent, between separate molecules in the continuum with no explicit water, each at 1 mol/L but for water, which is pure. Against eight measured equilibria, ωB97M-V's net reactions are 28 kJ/mol (109%) too favourable for the four in which HF replaces a borate's OH, and 6 (47%) off on average for the rest.", "smiles": "N[Si](O[SiH3])(O[SiH3])O[SiH3] + O >> N[Si](O)(O[SiH3])O[SiH3] + O[SiH3]", "free_energy_at_25_C_kJ_per_mol": {"ωB97M-V": 5.1, "PBE0-D3(BJ)": 6.7, "r²SCAN-D4": 4.0, "LC-ωPBE-D3(BJ)": 9.1, "CCSD(T)": 6.8, "ωB97M-V in C-PCM": 4.9}, "energy_without_thermal_terms_by_ωB97M-V_kJ_per_mol": 19.2}, "starts_in_the_search": 12096, "series": ["Si(OSiH₃)₂R–OSiH₃, in which what changes is the group R on the centre", "Si(OSiH₃)₂(NH₂)–OSiH₃ with each etchant"], "structures_ang": {"the separate cluster": ["N -1.859 1.990 -0.010", "Si -0.806 0.667 -0.055", "O -1.361 -0.461 0.980", "Si -1.011 -1.556 2.158", "O -0.791 0.082 -1.576", "Si 0.101 -0.575 -2.793", "O 0.738 1.011 0.362", "Si 2.289 0.527 0.618", "H -1.778 2.722 -0.713", "H -2.137 2.381 0.888", "H 0.381 -1.358 2.633", "H -1.159 -2.925 1.611", "H -1.956 -1.360 3.281", "H -0.279 0.084 -4.063", "H 1.546 -0.365 -2.529", "H -0.181 -2.028 -2.878", "H 2.664 0.830 2.019", "H 2.416 -0.931 0.375", "H 3.183 1.264 -0.306"], "the reactants' complex": ["N -1.013 0.470 1.327", "Si -0.557 -0.938 0.311", "O 0.845 -0.542 -0.383", "Si 2.484 -0.856 -0.353", "O -0.412 -2.184 1.300", "Si -0.626 -3.746 1.808", "O -1.721 -1.121 -0.770", "Si -2.380 -0.953 -2.281", "O -1.827 2.521 -0.391", "O 1.246 1.598 2.462", "O 2.109 2.917 0.234", "O 0.467 2.054 -1.844", "H -0.177 0.866 1.843", "H -1.732 0.246 2.026", "H 3.012 -0.566 0.997", "H 3.103 0.026 -1.363", "H 2.701 -2.279 -0.695", "H 0.685 -4.430 1.766", "H -1.146 -3.708 3.192", "H -1.590 -4.420 0.909", "H -3.317 0.192 -2.258", "H -1.293 -0.709 -3.256", "H -3.097 -2.205 -2.603", "H -1.082 2.429 -1.030", "H -1.390 1.258 0.735", "H -2.625 2.305 -0.897", "H 1.620 2.060 1.668", "H 1.904 0.926 2.696", "H 3.028 2.732 -0.012", "H 1.575 2.641 -0.545", "H 0.583 1.089 -1.831", "H 0.622 2.325 -2.763"], "saddle 1": ["N -1.124 1.712 1.377", "Si -0.146 0.187 0.972", "O 0.182 -0.272 2.483", "Si 1.151 -1.113 3.522", "O -1.328 -0.556 0.180", "Si -2.274 -1.742 -0.450", "O 1.003 0.938 0.128", "Si 2.596 1.105 -0.269", "O -1.780 2.399 -1.343", "O 1.131 -1.684 0.378", "O 0.749 -1.712 -2.263", "O -0.147 0.776 -2.958", "H -1.952 1.513 1.949", "H -0.578 2.421 1.880", "H 2.567 -0.743 3.300", "H 0.969 -2.568 3.310", "H 0.737 -0.747 4.895", "H -2.503 -1.453 -1.882", "H -3.566 -1.740 0.276", "H -1.616 -3.059 -0.291", "H 2.939 0.211 -1.396", "H 3.439 0.785 0.905", "H 2.800 2.516 -0.669", "H -2.715 2.226 -1.539", "H -1.641 3.323 -1.606", "H -1.455 2.139 0.489", "H 1.057 -1.757 -0.615", "H 0.838 -2.545 0.715", "H 0.420 -0.811 -2.512", "H 1.565 -1.832 -2.771", "H -0.588 0.769 -3.820", "H -0.731 1.315 -2.378"], "intermediate 1": ["N -0.038 -0.632 2.704", "Si 0.242 -0.094 0.865", "O -0.924 1.031 1.035", "Si -1.964 2.179 0.491", "O -0.200 -1.601 0.360", "Si 0.414 -2.995 -0.279", "O 1.798 0.265 1.224", "Si 3.334 0.298 0.629", "O 1.092 2.915 -1.235", "O -1.279 -0.420 -2.582", "O 0.556 0.371 -0.928", "O -2.968 -1.239 -0.592", "H 0.135 0.138 3.358", "H -0.998 -0.950 2.869", "H -1.532 3.499 1.007", "H -1.992 2.208 -0.990", "H -3.317 1.865 1.006", "H 1.177 -2.703 -1.514", "H 1.307 -3.640 0.714", "H -0.733 -3.879 -0.584", "H 3.527 1.482 -0.243", "H 4.258 0.375 1.783", "H 3.598 -0.938 -0.147", "H -1.650 0.322 -3.084", "H 0.778 1.337 -1.105", "H 2.036 3.069 -1.399", "H -0.146 0.084 -1.607", "H -2.226 -1.542 -0.039", "H 0.581 -1.400 2.983", "H 0.634 3.333 -1.981", "H -1.999 -0.710 -1.968", "H -3.502 -2.032 -0.754"], "saddle 2": ["N -2.654 1.062 0.798", "Si -0.752 0.924 0.363", "O -1.076 1.710 -1.037", "Si -0.697 2.134 -2.576", "O -0.899 -0.726 0.389", "Si -0.599 -2.018 1.371", "O -0.442 1.769 1.740", "Si 0.750 2.072 2.836", "O 1.025 0.731 -0.005", "O -0.698 -1.607 -2.406", "O 1.761 -0.959 -1.566", "O 2.834 -2.984 -0.205", "H -2.882 0.642 1.704", "H -3.242 0.597 0.099", "H -1.665 1.502 -3.502", "H 0.677 1.698 -2.923", "H -0.790 3.608 -2.693", "H -0.838 -3.243 0.576", "H 0.803 -1.987 1.850", "H -1.515 -1.979 2.536", "H 1.253 0.799 3.407", "H 1.872 2.805 2.200", "H 0.162 2.904 3.910", "H 1.410 -0.113 -0.779", "H 1.533 1.542 -0.164", "H -2.964 2.038 0.841", "H -1.087 -1.428 -1.530", "H -0.909 -2.535 -2.591", "H 0.917 -1.303 -1.974", "H 2.173 -1.718 -1.062", "H 3.786 -3.098 -0.359", "H 2.753 -2.840 0.752"], "intermediate 2": ["N 2.213 -0.463 -1.247", "Si 0.420 0.178 -0.678", "O 0.106 -1.398 -0.274", "Si -1.226 -2.264 0.164", "O 0.133 0.673 -2.228", "Si -0.032 0.365 -3.828", "O -1.118 0.776 -0.083", "Si -2.337 1.534 -0.892", "O 0.379 -0.676 3.604", "O 1.297 1.163 0.363", "O 2.516 -0.222 2.364", "O -1.366 0.802 2.607", "H 2.155 -1.225 -1.928", "H 2.753 -0.828 -0.456", "H -1.622 -1.967 1.560", "H -0.861 -3.697 0.060", "H -2.366 -1.986 -0.742", "H -0.955 -0.778 -4.037", "H 1.288 0.035 -4.423", "H -0.580 1.576 -4.480", "H -3.438 1.736 0.081", "H -1.910 2.856 -1.413", "H -2.842 0.715 -2.022", "H 0.116 -1.602 3.452", "H 1.291 -0.509 3.111", "H 2.779 0.278 -1.672", "H 0.745 1.781 0.866", "H 3.144 0.311 2.877", "H 2.207 0.355 1.621", "H -1.235 1.721 2.889", "H -0.361 -0.049 3.171", "H -1.293 0.808 1.614"], "saddle 3": ["N -0.251 -3.019 -0.201", "Si 0.036 -1.084 -0.103", "O 1.654 -1.303 0.120", "Si 3.104 -1.970 -0.258", "O -0.553 -0.969 -1.635", "Si -0.401 -0.278 -3.115", "O 0.283 0.737 -0.004", "Si 1.671 1.530 0.493", "O -2.760 2.813 1.391", "O -1.607 2.017 -0.782", "O -0.984 -1.093 1.186", "O -1.365 1.027 2.935", "H 0.216 -3.454 -1.003", "H -1.247 -3.237 -0.298", "H 3.522 -1.534 -1.613", "H 4.094 -1.513 0.744", "H 3.005 -3.450 -0.229", "H -1.754 0.026 -3.636", "H 0.275 -1.230 -4.029", "H 0.396 0.970 -3.039", "H 2.054 1.090 1.853", "H 1.313 2.967 0.506", "H 2.783 1.303 -0.455", "H -3.707 2.606 1.434", "H -1.078 -0.274 1.722", "H -2.326 2.198 2.033", "H -1.319 2.785 -1.302", "H -2.108 2.372 0.031", "H 0.074 -3.510 0.638", "H -0.550 1.415 3.294", "H -0.642 1.398 -0.387", "H -1.828 0.666 3.708"], "intermediate 3": ["N 1.684 -0.529 -1.813", "Si 0.285 0.204 -0.691", "O -0.103 -1.310 -0.211", "Si -1.287 -2.338 0.287", "O -0.504 0.860 -1.965", "Si -0.735 1.247 -3.547", "O -1.013 0.964 0.420", "Si -2.415 1.766 -0.082", "O 0.944 -1.415 3.125", "O 1.480 1.024 0.117", "O 3.123 -0.677 1.646", "O -0.703 0.625 2.830", "H 1.318 -1.183 -2.512", "H 2.365 -1.057 -1.257", "H -0.636 -3.557 0.815", "H -2.146 -2.690 -0.870", "H -2.123 -1.715 1.339", "H -2.177 1.109 -3.849", "H 0.055 0.331 -4.406", "H -0.300 2.644 -3.773", "H -3.121 2.095 1.175", "H -2.063 2.999 -0.815", "H -3.232 0.861 -0.914", "H 1.774 -1.210 2.624", "H 1.226 -1.571 4.039", "H 2.219 0.185 -2.319", "H 1.196 1.666 0.785", "H 2.663 -0.045 1.053", "H 3.454 -1.374 1.058", "H -0.292 1.408 3.229", "H -0.062 -0.136 2.982", "H -0.874 0.819 1.498"], "saddle 4": ["N 0.846 1.016 -2.699", "Si 0.224 0.531 -1.002", "O -0.699 -0.691 -1.515", "Si -1.946 -1.689 -1.079", "O -0.519 1.903 -0.593", "Si -1.586 3.127 -0.906", "O -0.562 -0.156 1.101", "Si -1.300 0.861 2.196", "O 2.172 -2.643 -0.355", "O 2.371 0.138 2.157", "O 1.688 0.221 -0.396", "O 0.863 -2.193 1.983", "H 0.085 1.226 -3.358", "H 1.453 1.845 -2.675", "H -3.046 -0.908 -0.470", "H -2.419 -2.321 -2.332", "H -1.472 -2.735 -0.147", "H -1.130 3.863 -2.109", "H -2.932 2.559 -1.141", "H -1.598 4.021 0.271", "H -1.604 0.081 3.419", "H -2.550 1.363 1.586", "H -0.421 2.002 2.537", "H 1.664 -3.073 -1.061", "H 1.906 0.226 0.583", "H 2.124 -1.688 -0.557", "H 1.998 -0.739 2.384", "H 3.331 0.044 2.254", "H 1.399 0.265 -3.130", "H 1.296 -2.543 1.164", "H -0.090 -0.965 1.459", "H 0.453 -2.947 2.432"], "the products' complex": ["N 1.236 -0.660 0.268", "Si 0.152 -0.500 -1.177", "O -1.164 -1.325 -0.767", "Si -2.193 -2.612 -0.936", "O 0.945 -1.177 -2.393", "Si 1.728 -1.234 -3.848", "O -0.436 -0.112 2.454", "Si -2.052 -0.465 2.551", "O 2.731 1.746 0.641", "O -1.342 2.676 0.168", "O -0.093 1.058 -1.444", "O 0.514 2.364 2.157", "H 1.747 -1.552 0.293", "H 1.934 0.113 0.326", "H -2.209 -3.037 -2.355", "H -3.539 -2.170 -0.513", "H -1.721 -3.721 -0.077", "H 3.162 -1.502 -3.596", "H 1.135 -2.329 -4.646", "H 1.563 0.061 -4.546", "H -2.574 -0.180 3.911", "H -2.832 0.324 1.565", "H -2.180 -1.910 2.261", "H 3.600 1.738 1.071", "H -0.618 1.657 -0.822", "H 2.841 2.306 -0.145", "H -0.744 2.660 0.954", "H -2.186 2.313 0.479", "H 0.670 -0.595 1.147", "H 1.368 2.235 1.675", "H 0.692 2.992 2.873", "H -0.135 0.837 2.470"]}, "run_times": ["search by a learned potential (OrbMol-v2) plus a model of solvation (32 atoms): 795 s on 32 vCPUs (AMD EPYC).", "convergence of saddles, with the descents to their ends, by B3LYP-D4 in C-PCM water, in PySCF, 4 runs (32 atoms): 758 to 1,168 s each on 16 vCPUs (AMD EPYC).", "relaxation of the lowest candidates by B3LYP-D4 in C-PCM water, in PySCF, 6 runs (32 atoms): 58 to 681 s each on 16 vCPUs (AMD EPYC, Intel Xeon).", "vibrations by B3LYP-D4 in C-PCM water, in PySCF, 9 runs (32 atoms): 614 to 1,041 s each on 32 vCPUs (AMD EPYC).", "search by a learned potential (OrbMol-v2) plus a model of solvation, 3 runs (13 to 19 atoms): 152 to 310 s each on 16 vCPUs (AMD EPYC).", "relaxation of the lowest candidates by B3LYP-D4 in C-PCM water, in PySCF (19 atoms): 210 s on 8 vCPUs (AMD EPYC).", "vibrations by B3LYP-D4 in C-PCM water, in PySCF, 2 runs (16 to 19 atoms): 193 to 356 s each on 16 vCPUs (AMD EPYC, Intel Xeon).", "relaxation of the lowest candidates by B3LYP-D4 in C-PCM water, in PySCF, 4 runs (3 to 16 atoms): 17 to 259 s each on 4 vCPUs (AMD EPYC).", "vibrations by B3LYP-D4 in C-PCM water, in PySCF, 3 runs (3 to 13 atoms): 7 to 149 s each on 4 vCPUs (AMD EPYC, Intel Xeon).", "search by a learned potential (OrbMol-v2) plus a model of solvation, 2 runs (3 to 6 atoms): 10 to 18 s each on 4 vCPUs (AMD EPYC).", "def2-TZVPD single points in PySCF, in four functionals in SMD water, and in ωB97M-V also in C-PCM and a vacuum, 9 runs (32 atoms): 737 to 880 s each on 8 vCPUs (AMD EPYC, Intel Xeon).", "def2-TZVPD single points in PySCF, in four functionals in SMD water, and in ωB97M-V also in C-PCM and a vacuum, 5 runs (3 to 19 atoms): 18 to 318 s each on 4 vCPUs (AMD EPYC)."]}